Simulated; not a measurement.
{"formula": "K2MnS2", "space_group": "Ibam", "property": "orbital make-up of the electronic states", "method": {"name": "r²SCAN+rVV10, with Löwdin's projections of the states", "program": "our DFT code", "known_error": "In our tests on 61 crystals, our DFT code and VASP agreed within 0.05 eV on a centre and 1 point on a share nine times in ten, but another choice of orbitals often changes a share by 10 to 60% of itself, and typically moves a centre by 0.1 eV, or by 0.3 for an early metal's d and 0.7 for a metal's p."}, "notes": ["Our DFT code projects the states on free atoms' orbitals, made orthogonal by Löwdin's method, and our own script averages over energy, so counts and shares are approximate.", "A shell's centre is the mean energy of the middle 80% of its filled states, over all its element's atoms, and its marks are the means around their 10% and 90% points. Its count includes its share of the bonds, so a formally empty shell has one too.", "Energies are from the valence-band top, and states are counted down to −12 eV, or −17 for K 3p and S 3p. A shell may have gaps between its marks, so its centre is a mean and needn't be a level. Weight in a distant band can pull a mark far out, and the centre too.", "The shares of the highest filled and the lowest empty state are means over any states that are degenerate with them. Those within 0.3 eV can differ, since a flatter band nearby can outweigh that state.", "The rest of the states lies in shells that aren't named, such as most elements' outer s, or in no orbital, as between the atoms. At the lowest empty state it is so large that the named shells are a poor description. Most metals' empty p shells aren't projected on, so their neighbours' counts and shares take in part of that weight.", "The remaining notes are on the crystal's structure and ground state.", "Without a U, the gap in r²SCAN+rVV10 of a compound with moments on an open d shell can be several times too narrow.", "r²SCAN+rVV10 can choose the wrong magnetic order, or give one to a crystal that really has none."], "structure": {"cell": {"a": 6.86, "b": 12.575, "c": 6.055}, "sites": [["K", "8j", 0.1564, 0.3527, 0], ["Mn", "4a", 0, 0, 0.25], ["S", "8j", 0.195, 0.1035, 0]], "relaxed_in": "r²SCAN+rVV10", "starting_structure": "a measured one from the Crystallography Open Database"}, "values": {"filled_shells": {"K 3p": {"electrons_per_atom": 6.0, "centre_eV": -13.71, "lower_mark_eV": -13.9, "upper_mark_eV": -13.6}, "Mn 3d": {"electrons_per_atom": 5.5, "centre_eV": -2.12, "lower_mark_eV": -3.4, "upper_mark_eV": -0.3}, "S 3p": {"electrons_per_atom": 5.2, "centre_eV": -2.07, "lower_mark_eV": -3.5, "upper_mark_eV": -0.4}}, "shares_within_0.3_eV_of_the_valence_band_top_percent": {"S 3p": 58, "Mn 3d": 37, "the rest": 5}, "shares_within_0.3_eV_of_the_conduction_band_bottom_percent": {"Mn 3d": 59, "S 3p": 4, "the rest": 37}, "shares_of_the_highest_filled_state_percent": {"S 3p": 63, "Mn 3d": 33, "the rest": 4}, "shares_of_the_lowest_empty_state_percent": {"Mn 3d": 1, "the rest": 98}}, "ground_state": {"method": "r²SCAN+rVV10", "program": "our DFT code", "energy_above_hull_meV_per_atom": 0, "magnetic_order": "antiferromagnetic"}, "notes_on_the_results": {"notes": ["The highest energy at which K 3p holds most of the states is −13.56 eV, and the next band begins 1.20 eV above that."]}, "run_times": {"this_property": ["Our DFT code, r²SCAN+rVV10 single point with density of states (10 atoms, 5×5×5 k-mesh, 10×10×10 k-mesh for the density of states, spin-polarised): 75 s on 16 vCPUs (AMD EPYC)."]}}